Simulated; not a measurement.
{"formula": "TiRe", "space_group": "Pm-3m", "property": "relaxed structure and formation energy", "method": {"name": "r²SCAN", "program": "our DFT code", "known_error": "On alloys and other crystals with few anions or none in our tests, it missed measured formation enthalpies by 0.05 eV per atom and volumes by 1.5% on average. Its competing phases and elements may have used one too. Put on one zero, their energies agreed within 0.13 meV per atom in nine of ten, but about one magnetic run in fifty ended in another state."}, "notes": ["A learned potential took the relaxation's first steps, and DFT finished it. No distortion of lower symmetry was looked for, except any that an order of spins or orbitals brings, so the crystal may be unstable against one.", "The values with spin–orbit coupling rest on a further run, with no atom moved. All the others leave it out. In our tests on six compounds, our DFT code and VASP differed by 0.01 eV per atom on average in the coupling's effect on the formation energy.", "The hull is built from a list of measured and predicted phases of these elements, in the same method. Most of those were relaxed by a learned potential and then loosely by DFT, which in a few left the potential's cell as it was.", "In our tests the cohesive energies of 22 transition metals missed by 0.4 eV per atom on average, and a compound carries its elements' errors in proportion.", "The states at the Fermi level are averaged over about 0.1 eV.", "The formation energy is relative to ω-Ti (lower in r²SCAN than its usual form) and hcp Re.", "A real form can lie above another if it is made at high pressure or temperature. DFT can also misrank two forms, as r²SCAN puts rutile above anatase, and hcp Co above bcc."], "structure": {"cell": {"a": 3.104}, "sites": [["Ti", "1a", 0, 0, 0], ["Re", "1b", 0.5, 0.5, 0.5]], "relaxed_in": "r²SCAN", "before_relaxation": {"source": "a measured one from the Crystallography Open Database", "space_group": "Pm-3m", "cell": {"a": 3.118}, "sites": [["Ti", "1a", 0, 0, 0], ["Re", "1b", 0.5, 0.5, 0.5]]}}, "values": {"formation_energy_eV_per_atom": -0.427, "energy_above_hull_meV_per_atom": 49, "cohesive_energy_eV_per_atom": 6.54, "band_gap_eV": 0.0, "states_at_fermi_level_per_eV_per_atom": 0.71, "unenhanced_sommerfeld_coefficient_mJ_per_K2_per_mol_of_atoms": 1.67, "density_g_per_cm3": 13.0, "volume_Å3_per_atom": 14.95, "magnetic_order": "none", "formation_energy_with_spin_orbit_eV_per_atom": -0.411, "band_gap_with_spin_orbit_eV": 0.0, "states_at_fermi_level_with_spin_orbit_per_eV_per_atom": 0.68, "dimensions_of_bonding": 3, "is_polar": false, "nearest_neighbours_Å": {"Ti–Re": 2.69}, "neighbours": {"Ti": "8 Re at 2.69 Å and 6 Ti at 3.10 Å", "Re": "8 Ti at 2.69 Å and 6 Re at 3.10 Å"}, "lowest_mixture_of_other_formulas": [{"formula": "Ti5Re4", "space_group": "P-3m1", "share_of_atoms": 0.562, "formation_energy_eV_per_atom": -0.435, "structure_is_by_analogy": true}, {"formula": "Ti3Re4", "space_group": "R-3", "share_of_atoms": 0.438, "formation_energy_eV_per_atom": -0.455, "structure_is_by_analogy": true}], "energy_above_that_mixture_meV_per_atom": 17}, "measured": ["Measured at an unlisted temperature: a = 3.118 Å (Transactions of the Metallurgical Society of AIME 245, 389, 1969; COD 1523516). The relaxed volume is 1.3% smaller.", "Measured: volume 14.95 Å³/atom (diffraction)."], "notes_on_the_results": {"notes": ["The crystal lies 49 meV per atom above another structure of this formula, one built by analogy with a form of TiMo, in space group Imma. That structure has a formation energy of −0.476 eV per atom and 15.2 Å³ per atom, and is listed with 4 atoms in its primitive cell. On its own mesh of k-points, that structure's gap is zero in r²SCAN.", "The relaxed crystal is itself among the listed phases, one from the Materials Project, and the Materials Project or the COD lists a sample in its space group.", "No lower state came from starting with parallel or opposed spins."]}, "run_times": {"relaxation_and_ground_state": ["Our DFT code, r²SCAN single point, 8 runs: from 3 s (2 atoms, 500 k-points, spin-polarised) to 10 s (4 atoms, 1,024 k-points, spin-polarised, light settings) on 4 vCPUs (AMD EPYC), summing to 43 s.", "Our DFT code, r²SCAN relaxation, 2 runs (2 atoms): 4 s (3,456 k-points, 4 steps) and 7 s (6,750 k-points, 5 steps) on 4 vCPUs (AMD EPYC).", "Our DFT code, r²SCAN single point with band energies (2 atoms, 1,458 k-points, bands at 231 k-points): 4 s on 4 vCPUs (AMD EPYC).", "Our DFT code, r²SCAN single point with density of states (2 atoms, 4,394 k-points): 5 s on 4 vCPUs (AMD EPYC).", "Our DFT code, r²SCAN+SOC single point with density of states (2 atoms, 4,394 k-points): 8 s on 4 vCPUs (AMD EPYC).", "Together these used 4.7 vCPU-minutes."]}}